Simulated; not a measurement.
{"formula": "Ti2IrGa", "space_group": "Cmmm", "property": "magnetic ground state among collinear orders", "method": {"name": "r²SCAN", "program": "dft", "known_error": "On metals with no moment on V to Ni or in an f shell in our tests, it told rightly whether a magnet has a net moment or is an antiferromagnet in 4 of 7, gave moments to 7 of 18 that have no magnetic order, and made weak magnets' moments several times too large. Its competing phases and elements may have used any of our builds. Put on one zero, their energies agreed within 0.13 meV per atom in nine of ten, but about one magnetic run in fifty ended in another state."}, "notes": ["The moments are spins alone, and a site's is that within a sphere whose radius is about 0.4 of its atom's shortest bond.", "The values with spin–orbit coupling rest on a further run, with no atom moved and the spins started along c. All the others leave it out."], "caution": "Some of these results are doubtful; see the notes after them.", "values": {"magnetic_order": "antiferromagnetic", "kind_of_order_is_decided_in_this_method": true, "net_moment_μB_per_formula_unit": 0.0, "site_moments_μB": {"Ti": [0.34, -0.34]}, "with_spin_orbit": {"sizes_of_spin_moments_μB": {"Ti": 0.32}}, "without_it_on_the_same_k_points": {"sizes_of_spin_moments_μB": {"Ti": 0.33}}, "list_of_orders": [{"order": "the ground state's order (spins opposed in none of the Ti–Ti pairs at 2.90 Å and all at 3.76 Å)", "energy_meV_per_magnetic_atom": -6.5}, {"order": "spins opposed in all of the Ti–Ti pairs at 2.90 Å and all at 3.76 Å (0.2 μB on Ti)", "energy_meV_per_magnetic_atom": -0.6}, {"order": "no moments", "energy_meV_per_magnetic_atom": 0}]}, "structure": {"cell": {"a": 5.55, "b": 7.543, "c": 2.888}, "sites": [["Ti", "4e", 0.25, 0.25, 0], ["Ir", "2c", 0.5, 0, 0.5], ["Ga", "2d", 0, 0, 0.5]], "relaxed_in": "r²SCAN", "starting_structure": "a calculated one from the Open Quantum Materials Database"}, "ground_state": {"method": "r²SCAN", "program": "dft", "energy_above_hull_meV_per_atom": 35}, "notes_on_the_results": {"notes": ["By their coarse meshes of k-points, the list's energies can be several meV off.", "Spins are parallel out to 2.89 Å, and opposed in all of the Ti–Ti pairs at 3.77 Å and in none at 4.01 Å. The spins form alternating (010) layers, 3.8 Å apart. DFT often gives a metal weak moments that the real one lacks, so this one's may not be real.", "This is the lowest state found from nine collinear starts. The list's distances and energies, per Ti, are from rougher runs with fewer k-points, on the structure relaxed from parallel spins. With the two compared states relaxed and with the full k-points, this state lies 6.8 meV per Ti below the state without moments."]}}